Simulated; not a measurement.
{"formula": "Nb14WMo", "space_group": "Cmmm", "property": "optical response and colour of a metal", "method": {"name": "r²SCAN", "program": "dft", "known_error": "In our tests on 21 metals, its reflectance near 633 nm missed the measured one by 4 percentage points in the median, but by 19 to 28 in copper, TiN and AuAl₂, and in an earlier test by 38 in VN."}, "notes": ["The spectrum is that of independent particles, without local fields or spin–orbit coupling. The free electrons' damping isn't calculated, but taken as 0.1 eV. The transitions between bands are smeared by 0.1 eV, and their lifetimes, which would smooth peaks and dips, are left out.", "A reflectance is a flat surface's at normal incidence, and the colour is that of its mirror reflection in daylight. They and ε are means over polarisations. The film is free-standing and has that mean ε, and the sunlight is AM1.5G. The sphere is far smaller than the wavelength, and a value for a range is a mean over photon energy.", "The lowest plasmon is taken as the first energy at which ε₁ rises through zero with an ε₂ under 2, or under 5 if that zero is sharp. The strongest peak of energy loss can lie far higher. Over 8 eV ε₁ often grazes zero, so the plasmon can be many eV wide, and another zero could have counted. Its energy hasn't been tested against measurement."], "structure": {"cell": {"a": 6.551, "b": 9.289, "c": 9.305}, "sites": [["Nb", "2a", 0, 0, 0], ["Nb", "2b", 0.5, 0, 0], ["Nb", "4e", 0.25, 0.25, 0], ["Nb", "4f", 0.25, 0.25, 0.5], ["Nb", "8n", 0, 0.2511, 0.2488], ["Nb", "8o", 0.249, 0, 0.2599], ["W", "2c", 0.5, 0, 0.5], ["Mo", "2d", 0, 0, 0.5]], "relaxed_in": "r²SCAN", "starting_structure": "a calculated one from the Alexandria database"}, "values": {"unscreened_plasma_energy_of_free_electrons_eV": 6.87, "least_unscreened_plasma_energy_over_polarisations_eV": 5.97, "polarisation_of_plasmon_and_onset": "along a", "lowest_plasmon_eV": 10.64, "interband_onset_eV": null, "reflectance_percent": {"450 nm": 58, "550 nm": 57, "633 nm": 58, "650 nm": 58}, "permittivity_at_633_nm": {"ε1": -2.8, "ε2": 22}, "interband_ε2": {"0.5 eV": 104, "0.75 eV": 31, "1 eV": 17, "1.25 eV": 16, "1.5 eV": 18, "2 eV": 22, "3 eV": 19, "5 eV": 23}, "plasmonic_quality_−ε1/ε2_at_633_nm": 0.13, "colour_CIELAB": {"L*": 80, "a*": 1, "b*": 0, "C*": 1}, "sunlight_absorbed_by_an_opaque_piece_percent": 31, "daylight_through_a_10_nm_film_percent": 19, "width_of_hyperbolic_range_eV": 0.0, "absorption_of_a_small_sphere_in_water_um2_per_um3": {"400 to 700 nm": 12, "700 to 1350 nm": 4.4}, "mean_interband_ε2_from_800_to_2500_nm": 28}, "ground_state": {"method": "r²SCAN", "program": "dft", "energy_above_hull_meV_per_atom": 8, "magnetic_order": "none"}, "notes_on_the_results": {"notes": ["The free electrons' plasma energy is 6.87 eV (7.9 along a, 6.6 along b and 6.0 along c). The plasmon is given for light polarised along a, where the crystal conducts best. That polarisation's ε₁ first rises through zero at 3.68 eV, but with an ε₂ of 15 that is too damped to count as a plasmon. The lowest zero that is sharp, or has little loss, is the plasmon at 10.64 eV.", "Up to 8 eV, the mean ε₂ of the transitions between bands has local peaks of 22 at 2.5 eV and 24 at 4.8 eV. For light polarised along a, the ε₂ of the transitions between bands is already over 1 at 0.3 eV, the lowest energy that is looked at, so no onset is given. A clear window, in which it stays under 1 just above the plasmon, is looked for only where the plasmon lies under 5 eV.", "Between 0.5 and 5 eV, a small sphere of it in water absorbs with its most prominent peak at 3.68 eV, where its cross-section for each volume is 25 μm² per μm³ and ε is −0.06 + 15i for the polarisation that absorbs most. The sphere's plasmon needs ε₁ near −3.5 and a small ε₂.", "From 4.59 eV to 4.70 eV, ε₁ is negative for one polarisation and positive for another. But to count as hyperbolic it has to be larger in size than ε₂ in both, and no such range is 0.05 eV wide. Within that stretch it comes nearest at 4.64 eV, where ε is 1.1 + 22i along a, −0.07 + 23i along b and −1.3 + 24i along c."]}, "run_times": {"this_property": ["r²SCAN single point with independent-particle optics (16 atoms, 240 k-points, 120-point k-mesh for the optics, 274 bands, k·p interpolation between the k-points): 1.9 min on 16 vCPUs (AMD EPYC)."]}}